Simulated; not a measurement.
{"formula": "CuSb2F12", "space_group": "P-1", "property": "infrared spectrum", "method": {"name": "r²SCAN+rVV10, from the harmonic vibrations at Γ and the Born charges, with those charges from Berry phases, and with the electronic permittivity in HSE06", "program": "dft", "known_error": "In our tests of r²SCAN on 200 measured infrared and Raman lines of 41 crystals, half of the frequencies were within 1.6% and nine in ten within 7%, soft ones worst, but no intensity was compared with a measurement; none of those tests was on a magnet."}, "notes": ["In our tests HSE06's electronic permittivity was 5% below the measured one in MnO, and 7 to 25% below PBEsol+U's in four oxides.", "By symmetry, the optical modes are 21Ag, seen in Raman spectra alone; and 21Au, seen in infrared spectra alone.", "Only a few kinds of bond are examined in naming a mode's motion, so it may also stretch others.", "The lines are at their harmonic, transverse frequencies. Stability away from Γ wasn't calculated. Intensities are areas, averaged over directions and for a mole of the formula as it's written. A relative one has the largest as 100, and is null where symmetry forbids the line. Only the main shares of the kinetic energy are given.", "The values leave out spin–orbit coupling.", "The remaining notes are on the crystal's structure and ground state.", "Without a U, the gap in r²SCAN+rVV10 of a compound with moments on an open d shell can be several times too narrow.", "r²SCAN+rVV10 can choose the wrong magnetic order, or give one to a crystal that really has none."], "structure": {"cell": {"a": 4.925, "b": 5.277, "c": 8.494, "alpha": 75.34, "beta": 88.61, "gamma": 63.9}, "sites": [["Cu", "1a", 0, 0, 0], ["Sb", "2i", 0.2257, 0.5126, 0.7313], ["F", "2i", 0.1914, 0.2591, 0.2783], ["F", "2i", 0.1915, 0.2524, 0.9382], ["F", "2i", 0.1945, 0.2552, 0.6271], ["F", "2i", 0.2644, 0.7372, 0.8751], ["F", "2i", 0.2952, 0.7491, 0.5501], ["F", "2i", 0.3502, 0.7251, 0.2062]], "relaxed_in": "r²SCAN+rVV10", "starting_structure": "a guess, made by putting other elements into another crystal's structure, and relaxing or resizing it with learned potentials"}, "values": {"infrared_active_lines": 21, "strongest_line_cm-1": 501, "its_intensity_km_per_mol": 389, "total_intensity_km_per_mol": 2956, "highest_polar_longitudinal_frequency_cm-1": 725, "lines": [{"frequency_cm-1": 62, "symmetry": "Ag", "relative_intensity": null, "raman_active": true, "kinetic_energy": "F 53%, Sb 47%"}, {"frequency_cm-1": 79, "symmetry": "Ag", "relative_intensity": null, "raman_active": true, "kinetic_energy": "Sb 52%, F 48%"}, {"frequency_cm-1": 97, "symmetry": "Ag", "relative_intensity": null, "raman_active": true, "kinetic_energy": "Sb 50%, F 50%"}, {"frequency_cm-1": 98, "symmetry": "Au", "relative_intensity": 2, "raman_active": false, "kinetic_energy": "F 85%"}, {"frequency_cm-1": 109, "symmetry": "Au", "relative_intensity": 1, "raman_active": false, "kinetic_energy": "F 91%"}, {"frequency_cm-1": 118, "symmetry": "Ag", "relative_intensity": null, "raman_active": true, "kinetic_energy": "F 97%"}, {"frequency_cm-1": 127, "symmetry": "Au", "relative_intensity": 0, "raman_active": false, "kinetic_energy": "F 95%"}, {"frequency_cm-1": 131, "symmetry": "Ag", "relative_intensity": null, "raman_active": true, "kinetic_energy": "F 98%"}, {"frequency_cm-1": 153, "symmetry": "Au", "relative_intensity": 19, "raman_active": false, "kinetic_energy": "Cu 58%, F 39%"}, {"frequency_cm-1": 164, "symmetry": "Ag", "relative_intensity": null, "raman_active": true, "kinetic_energy": "F 94%"}, {"frequency_cm-1": 168, "symmetry": "Au", "relative_intensity": 11, "raman_active": false, "kinetic_energy": "F 69%, Cu 28%"}, {"frequency_cm-1": 179, "symmetry": "Ag", "relative_intensity": null, "raman_active": true, "kinetic_energy": "F 95%"}, {"frequency_cm-1": 181, "symmetry": "Au", "relative_intensity": 13, "raman_active": false, "kinetic_energy": "F 89%"}, {"frequency_cm-1": 199, "symmetry": "Ag", "relative_intensity": null, "raman_active": true, "kinetic_energy": "F 96%"}, {"frequency_cm-1": 201, "symmetry": "Au", "relative_intensity": 23, "raman_active": false, "kinetic_energy": "F 63%, Cu 29%"}, {"frequency_cm-1": 211, "symmetry": "Ag", "relative_intensity": null, "raman_active": true, "kinetic_energy": "F 93%"}, {"frequency_cm-1": 216, "symmetry": "Au", "relative_intensity": 18, "raman_active": false, "kinetic_energy": "F 73%"}, {"frequency_cm-1": 232, "symmetry": "Au", "relative_intensity": 55, "raman_active": false, "kinetic_energy": "F 77%, Sb 20%"}, {"frequency_cm-1": 247, "symmetry": "Ag", "relative_intensity": null, "raman_active": true, "kinetic_energy": "F 74%, Sb 26%"}, {"frequency_cm-1": 249, "symmetry": "Au", "relative_intensity": 53, "raman_active": false, "kinetic_energy": "F 69%, Sb 27%"}, {"frequency_cm-1": 257, "symmetry": "Au", "relative_intensity": 22, "raman_active": false, "kinetic_energy": "F 71%, Sb 18%"}, {"frequency_cm-1": 267, "symmetry": "Au", "relative_intensity": 13, "raman_active": false, "kinetic_energy": "F 81%"}, {"frequency_cm-1": 272, "symmetry": "Ag", "relative_intensity": null, "raman_active": true, "kinetic_energy": "F 90%"}, {"frequency_cm-1": 281, "symmetry": "Au", "relative_intensity": 4, "raman_active": false, "kinetic_energy": "F 89%"}, {"frequency_cm-1": 282, "symmetry": "Ag", "relative_intensity": null, "raman_active": true, "kinetic_energy": "F 92%"}, {"frequency_cm-1": 294, "symmetry": "Ag", "relative_intensity": null, "raman_active": true, "kinetic_energy": "F 98%"}, {"frequency_cm-1": 314, "symmetry": "Ag", "relative_intensity": null, "raman_active": true, "kinetic_energy": "F 95%"}, {"frequency_cm-1": 343, "symmetry": "Ag", "relative_intensity": null, "raman_active": true, "kinetic_energy": "F 85%"}, {"frequency_cm-1": 359, "symmetry": "Au", "relative_intensity": 25, "raman_active": false, "kinetic_energy": "F 71%, Cu 22%"}, {"frequency_cm-1": 369, "symmetry": "Au", "relative_intensity": 22, "raman_active": false, "kinetic_energy": "F 70%, Cu 24%"}, {"frequency_cm-1": 418, "symmetry": "Ag", "relative_intensity": null, "raman_active": true, "kinetic_energy": "F 97%", "motion": "stretches Sb–F"}, {"frequency_cm-1": 501, "symmetry": "Au", "relative_intensity": 100, "raman_active": false, "kinetic_energy": "F 94%", "motion": "stretches Sb–F and Cu–F"}, {"frequency_cm-1": 512, "symmetry": "Ag", "relative_intensity": null, "raman_active": true, "kinetic_energy": "F 97%", "motion": "stretches Sb–F"}, {"frequency_cm-1": 536, "symmetry": "Au", "relative_intensity": 74, "raman_active": false, "kinetic_energy": "F 95%", "motion": "stretches Sb–F and Cu–F"}, {"frequency_cm-1": 598, "symmetry": "Au", "relative_intensity": 79, "raman_active": false, "kinetic_energy": "F 92%", "motion": "stretches Sb–F"}, {"frequency_cm-1": 628, "symmetry": "Ag", "relative_intensity": null, "raman_active": true, "kinetic_energy": "F 96%", "motion": "stretches Sb–F"}, {"frequency_cm-1": 676, "symmetry": "Ag", "relative_intensity": null, "raman_active": true, "kinetic_energy": "F 84%, Sb 16%", "motion": "stretches Sb–F"}, {"frequency_cm-1": 677, "symmetry": "Au", "relative_intensity": 80, "raman_active": false, "kinetic_energy": "F 86%", "motion": "stretches Sb–F"}, {"frequency_cm-1": 681, "symmetry": "Ag", "relative_intensity": null, "raman_active": true, "kinetic_energy": "F 84%, Sb 16%", "motion": "stretches Sb–F"}, {"frequency_cm-1": 681, "symmetry": "Au", "relative_intensity": 77, "raman_active": false, "kinetic_energy": "F 86%", "motion": "stretches Sb–F"}, {"frequency_cm-1": 691, "symmetry": "Au", "relative_intensity": 67, "raman_active": false, "kinetic_energy": "F 87%", "motion": "stretches Sb–F"}, {"frequency_cm-1": 706, "symmetry": "Ag", "relative_intensity": null, "raman_active": true, "kinetic_energy": "F 83%, Sb 17%", "motion": "stretches Sb–F"}]}, "ground_state": {"method": "r²SCAN+rVV10", "program": "dft", "energy_above_hull_meV_per_atom": 0, "magnetic_order": "antiferromagnetic"}, "notes_on_the_results": {"notes": ["The Born charges, as means over directions and each element's atoms, are 2.27 for Cu, 4.27 for Sb and −0.90 for F. A line's dipole needn't follow from the mean Born charges, since their principal values run from −1.85 to −0.57 for F."]}, "run_times": {"this_property": ["r²SCAN+rVV10 finite-difference Γ-point phonons with their ground state (30 atoms, 72 k-points, spin-polarised): 23 min on 16 vCPUs (AMD EPYC).", "r²SCAN+rVV10 single point with Berry-phase polarisation, 46 runs (30 atoms, 175 k-points, spin-polarised): 40 s to 2.2 min each on 16 vCPUs (AMD EPYC), summing to 82 min.", "HSE06 single point (30 atoms, 24 k-points, spin-polarised): 68 s on 16 vCPUs (AMD EPYC).", "HSE06 DFPT permittivity and Born charges with their ground state (30 atoms, 24 k-points, further k-points of its own for the field's response, spin-polarised): 11 min on 32 vCPUs (AMD EPYC).", "Together these used 34 vCPU-hours."]}}